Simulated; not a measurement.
{"material": "amorphous Ge₁₉Se₈₁", "family": "infrared chalcogenide glasses", "design": {"base": "Se", "second": "Ge", "second_percent": 19, "third": null, "third_percent": 0, "fourth": null, "fourth_percent": 0}, "nominal_atomic_percent": {"Ge": 19.0, "Se": 81.0}, "method": "One cell of this glass, which learned potentials quenched from the melt and DFT then relaxed. One cell's values scatter about the glass's. The melts were cooled under a load, which was chosen to bring six trial glasses near their measured densities. So fast a quench leaves more disorder than a real glass has, and the composition may really crystallise or unmix. VASP then calculated the cells in r²SCAN+rVV10 at one k-point, without spin. A cell counts as relaxed if no force is over 0.15 eV/Å. A learned potential proposes how the ions follow a strain or a field, and directions in which it slides are pinned. That can leave one cell's modulus a fifth too high. The moduli are Voigt's averages, an upper bound. Neighbours are counted within 0.4 Å of the sum of their covalent radii but not across four-membered rings, and their means are over the atoms. The mean bond length averages each kind of bond's median. The formation energy is from the elements' crystals and molecules, whose runs had their own cutoff and k-meshes, with no correction. The electrons' responses are plain r²SCAN's. The spectrum is of independent electrons on a finer mesh, with the empty bands raised by HSE06's shift. Tauc's line is fitted where α is 100,000 to 400,000 per cm. The index is at 1550 nm, from that spectrum alone. The index leaves out the defects' absorption, below the Tauc gap or under 0.25 eV in r²SCAN. A nearly gapless cell's index can be a fifth from the others'.", "check_against_measurements": {"summary": "Against measurements on chalcogenide films and glasses, this method's mean error, and its root-mean-square error in a change, were: density 3% low and 4% (32 cases, and 1 with no value); Young's modulus 14% low and 20% (32 cases); index 7% high and 11% (18 cases); dielectric constant κ 4% high and 24% (8 cases, and 2 with no value); Tauc gap 22% low and 29% (27 cases). Over amorphous materials of all sorts, they were 1% high and 2% for 50 bond lengths, and 1% high and 13% for 53 coordination numbers. Between like materials the Tauc gap did no better than predicting no change. There were too few cases to judge dielectric constant κ. No formation energy or thermal conductivity was compared.", "properties": {"density": {"bar": "met", "least_change_taken_as_resolved": "10%"}, "Young's modulus": {"bar": "missed, with an error in a change of 20%, against a bar of 13% and 44% for predicting no change", "least_change_taken_as_resolved": "22%"}, "refractive index": {"bar": "missed, with an error in a change of 11%, against a bar of 3.5% and 22% for predicting no change", "least_change_taken_as_resolved": "13%"}, "mean bond length": {"bar": "missed, with an error in a change of 2.7% among films, against a bar of 2% and 22% for predicting no change", "least_change_taken_as_resolved": "4%"}, "mean coordination number": {"bar": "missed, with an error in a change of 13% (15% among films), against a bar of 10% and 69% for predicting no change", "least_change_taken_as_resolved": "17%"}}, "failed": {"Tauc gap, between like materials": "an error in a change of 29%, against a bar of 9% and 24% for predicting no change"}}, "atoms_in_the_cell": {"Ge": 19, "Se": 81}, "density_g_per_cm3": 4.232, "youngs_modulus_gpa": 13.175, "mean_coordination": 2.38, "mean_bond_length_angstrom": 2.376, "formation_energy_ev_per_atom": -0.084, "static_dielectric_constant": 8.01, "refractive_index": 2.514, "tauc_gap_ev": 1.781, "bulk_modulus_gpa": 11.343, "shear_modulus_gpa": 5.042, "electronic_dielectric_constant": 6.344, "hse06_gap_between_levels_at_gamma_ev": 2.087, "failures": [], "structure_from_the_learned_potential": {"cubic_cell_side_angstrom": 14.503, "positions_angstrom": {"Ge": [[4.852, 2.996, 0.24], [11.676, 11.53, 1.756], [4.875, 1.697, 9.901], [6.021, 3.466, 6.928], [3.402, 12.671, 4.042], [11.593, 12.466, 12.728], [1.406, 8.416, 12.64], [9.644, 13.796, 1.746], [6.09, 10.224, 9.559], [6.861, 13.225, 9.123], [8.754, 4.893, 5.049], [8.786, 8.269, 5.968], [2.889, 1.657, 12.798], [0.307, 5.758, 8.494], [12.799, 2.741, 8.908], [13.231, 0.241, 6.427], [13.413, 5.33, 0.791], [6.781, 9.779, 13.253], [1.4, 6.218, 5.315]], "Se": [[12.004, 3.365, 6.717], [10.489, 9.356, 7.185], [8.408, 0.458, 3.397], [9.206, 12.821, 12.897], [10.908, 4.599, 4.139], [13.133, 12.404, 6.054], [2.519, 9.524, 5.422], [13.873, 0.63, 8.675], [1.84, 4.689, 7.069], [9.896, 14.48, 9.387], [14.417, 4.083, 10.086], [8.151, 5.12, 11.619], [11.131, 1.242, 6.062], [12.207, 0.266, 12.795], [0.94, 0.935, 13.938], [4.855, 0.813, 13.808], [12.071, 7.056, 1.671], [8.98, 6.146, 7.035], [6.587, 4.787, 8.796], [6.582, 9.184, 6.113], [5.368, 2.568, 3.78], [4.938, 12.006, 8.416], [4.908, 1.446, 7.538], [13.852, 5.505, 12.968], [3.632, 3.065, 2.286], [0.072, 1.157, 4.692], [13.354, 10.23, 9.854], [6.298, 14.242, 2.657], [11.976, 13.849, 2.226], [9.181, 9.499, 13.112], [10.245, 4.454, 1.843], [1.062, 5.126, 1.749], [12.638, 10.06, 3.387], [8.116, 11.37, 9.957], [2.545, 7.113, 10.999], [4.39, 11.088, 0.798], [9.603, 8.45, 11.057], [13.606, 7.799, 12.673], [2.337, 7.884, 0.265], [6.009, 8.299, 8.191], [13.84, 8.665, 1.978], [7.395, 5.544, 13.836], [9.304, 11.447, 1.818], [3.293, 3.989, 13.225], [5.3, 9.108, 11.513], [12.127, 3.319, 1.061], [6.292, 11.945, 14.094], [2.22, 10.681, 3.393], [9.112, 7.966, 3.62], [10.202, 6.244, 11.558], [1.335, 10.824, 12.47], [14.381, 14.471, 12.028], [6.119, 8.376, 0.615], [12.635, 10.892, 14.171], [2.905, 14.18, 2.295], [11.348, 3.01, 10.774], [5.796, 12.531, 4.27], [10.922, 12.392, 5.234], [9.146, 0.304, 14.123], [2.122, 1.116, 5.785], [3.376, 7.446, 4.752], [4.885, 4.518, 5.144], [7.174, 3.527, 0.49], [2.652, 1.115, 10.511], [0.52, 11.508, 8.896], [11.669, 11.775, 10.439], [14.359, 7.911, 6.113], [2.377, 11.259, 10.474], [6.416, 0.189, 10.94], [9.244, 1.955, 10.496], [2.624, 12.536, 0.551], [1.288, 7.844, 9.156], [0.537, 4.498, 3.93], [4.462, 6.979, 14.236], [5.075, 4.008, 10.46], [9.694, 11.572, 7.064], [8.026, 2.777, 5.827], [2.475, 13.332, 6.158], [8.331, 14.385, 7.63], [12.896, 6.419, 7.251], [7.508, 6.244, 3.512]]}}, "structure_relaxed_by_dft": {"cubic_cell_side_angstrom": 14.504, "positions_angstrom": {"Ge": [[4.766, 2.979, 0.396], [11.712, 11.489, 1.672], [4.908, 1.696, 9.916], [6.06, 3.475, 6.971], [3.368, 12.652, 4.012], [11.581, 12.466, 12.657], [1.389, 8.319, 12.672], [9.614, 13.742, 1.704], [6.089, 10.278, 9.57], [6.888, 13.278, 9.098], [8.74, 4.968, 5.1], [8.794, 8.33, 6.042], [2.892, 1.693, 12.799], [0.344, 5.785, 8.518], [12.908, 2.749, 8.799], [13.266, 0.267, 6.312], [13.257, 5.29, 0.791], [6.766, 9.799, 13.244], [1.387, 6.303, 5.334]], "Se": [[12.131, 3.405, 6.615], [10.521, 9.399, 7.242], [8.395, 0.398, 3.386], [9.2, 12.918, 12.81], [10.869, 4.711, 4.106], [13.181, 12.428, 5.921], [2.482, 9.589, 5.438], [13.948, 0.622, 8.562], [1.826, 4.702, 7.039], [9.966, 14.411, 9.28], [14.492, 4.065, 10.074], [8.253, 4.821, 11.845], [11.174, 1.298, 5.977], [12.271, 0.24, 12.488], [0.887, 1.025, 13.887], [4.839, 0.834, 13.851], [12.006, 7.133, 1.562], [9.026, 6.204, 7.1], [6.69, 4.715, 8.883], [6.589, 9.233, 6.147], [5.349, 2.563, 3.839], [4.944, 12.052, 8.425], [4.944, 1.44, 7.544], [13.841, 5.386, 12.987], [3.513, 3.016, 2.426], [0.123, 1.144, 4.563], [13.373, 10.138, 9.86], [6.246, 14.279, 2.628], [11.968, 13.823, 2.129], [9.159, 9.528, 13.072], [10.065, 4.688, 1.859], [0.902, 5.021, 1.745], [12.696, 10.049, 3.311], [8.13, 11.418, 9.939], [2.583, 7.014, 11.081], [4.447, 11.1, 0.807], [9.53, 8.24, 11.147], [13.588, 7.676, 12.617], [2.306, 7.931, 0.337], [5.981, 8.343, 8.215], [13.891, 8.61, 1.926], [7.27, 5.443, 13.919], [9.321, 11.383, 1.722], [3.284, 4.009, 13.339], [5.254, 9.174, 11.521], [11.79, 3.39, 0.966], [6.345, 11.978, 14.121], [2.242, 10.646, 3.332], [9.098, 8.064, 3.68], [10.197, 6.138, 11.901], [1.311, 10.731, 12.455], [0.004, 14.289, 12.05], [6.119, 8.375, 0.598], [12.684, 10.895, 14.081], [2.911, 14.175, 2.252], [11.454, 3.057, 10.639], [5.76, 12.599, 4.29], [10.958, 12.398, 5.163], [9.105, 0.333, 14.143], [2.145, 1.082, 5.706], [3.389, 7.511, 4.816], [4.927, 4.551, 5.18], [7.011, 3.637, 0.892], [2.673, 1.114, 10.52], [0.502, 11.442, 8.884], [11.623, 11.624, 10.4], [14.389, 8.005, 6.203], [2.377, 11.236, 10.494], [6.501, 0.237, 10.948], [9.387, 1.859, 10.474], [2.615, 12.492, 0.557], [1.422, 7.83, 9.198], [0.491, 4.556, 3.995], [4.404, 6.977, 14.292], [5.044, 4.013, 10.425], [9.737, 11.619, 7.034], [8.062, 2.816, 5.846], [2.419, 13.284, 6.121], [8.358, 14.424, 7.57], [12.915, 6.466, 7.301], [7.474, 6.354, 3.601]]}}, "run_times": ["melt and quench on a learned NEP in LAMMPS, and an anneal on PET-MAD-S 1.6, 6 runs (100 atoms): 662 to 1,177 s each on 4 vCPUs (AMD EPYC, Intel Xeon).", "r²SCAN+rVV10 relaxation in VASP, 6 runs (100 atoms): 343 to 1,573 s each on 16 vCPUs (AMD EPYC, Intel Xeon).", "r²SCAN response to a field in VASP, 4 runs (100 atoms): 1,077 to 2,618 s each on 16 vCPUs (AMD EPYC, Intel Xeon).", "r²SCAN+rVV10 force constants in VASP, 4 runs (100 atoms): 422 to 824 s each on 16 vCPUs (AMD EPYC, Intel Xeon).", "r²SCAN+rVV10 elastic constants in VASP, 6 runs (100 atoms): 700 to 1,347 s each on 16 vCPUs (AMD EPYC, Intel Xeon).", "HSE06 levels in VASP, 4 runs (100 atoms): 149 to 388 s each on 16 vCPUs (AMD EPYC, Intel Xeon).", "r²SCAN optical spectrum in VASP, 4 runs (100 atoms): 370 to 726 s each on 16 vCPUs (AMD EPYC, Intel Xeon)."]}